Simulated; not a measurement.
{"reaction": "RhI → Rh + I", "what": "Loss of I from rhodium monoiodide as a radical, in the gas", "about": "Each species is calculated as one uncharged molecule in vacuum, in its lowest form found, whatever its form in a real solid, liquid or vapour. Molecules are chosen to fill series, and some have never been made.", "series": ["Loss of I from MI as a radical, in the gas", "Loss of X from RhX as a radical, in the gas", "Loss of I from RhIₙ as a radical, in the gas"], "method": {"program": "The DFT code, in Gaussian basis sets, with all electrons and scalar relativity (X2C).", "structures": "Shapes, conformers and spins were searched with the learned potential OrbMol-v2. The lowest few of each spin were then relaxed in PBE0-D3(BJ), which also gave the harmonic vibrations. That used x2c-TZVPPall on C and H, and the energies' basis on other atoms.", "energies": "Single points on those structures, each with a search for lower electronic states, in x2c-TZVPPall (quadruple zeta from K on) with added diffuse functions, and with no counterpoise correction. Open shells are unrestricted, and so is a singlet where that lowers it. Each species has the spin that is lowest in ωB97M-V, which is the main method. ωB97M(2) is a double hybrid. Its second-order term can fail badly for a partly filled d shell, above all in the first row.", "CCSD(T)": "On restricted Hartree–Fock orbitals, in x2c-TZVPPall, plus MP2's change on going to x2c-QZVPPall with added diffuse functions. Hf to Hg instead have cc-pwCVTZ-PP and cc-pwCVQZ-PP, with core potentials. The valence is correlated, with any shells just under it, and the rest is frozen. It isn't extrapolated to a complete basis.", "thermal_terms": "An ideal gas at 1 bar, of rigid rotors with PBE0-D3(BJ)'s unscaled harmonic vibrations. The entropy of modes under about 100 cm⁻¹ is damped by Grimme's formula. Only one conformer counts, so entropies and free energies of floppy molecules are rough. All the methods share these terms, and the spin–orbit shift.", "charges_and_bond_orders": "Intrinsic charges and spin populations come from the DFT code's own form of intrinsic atomic orbitals, and bond orders are Wiberg–Mayer indices in similar orbitals.", "spin_orbit_coupling": "Only degenerate radicals' first-order lowering is counted, from their PBE0 orbitals, or for a free atom from the DFT code's built-in PBE atom."}, "check_against_measurements": "This reaction counts as unchecked, as the check had too few cases like it. On 30 measured transition metals' bond enthalpies (nearly all to F, Cl or methyl, and none of them to Zr or Hf), ωB97M-V is off by a mean of 18 kJ/mol (4.8%), and passes the marks that were set beforehand.", "check_of_the_search": "Of 139 random reactions that were searched again, with 2.5 times the effort and other random starts, 0 of 263 species and 2 of 32 saddles came out over 4 kJ/mol lower. The largest fall in a barrier was 41 kJ/mol (13%). The reaction enthalpies moved by a mean of 0.1 kJ/mol (0.04%). That leaves out 1 whose repeat hadn't ended.", "doubts": ["RhI has a degenerate ground state, whose spin–orbit lowering (about 14 kJ/mol to first order) is treated only roughly, and may be missed in part or wholly. Every method shares that error.", "Rh has a degenerate ground state, whose spin–orbit lowering (about 13 kJ/mol to first order) is treated only roughly, and may be missed in part or wholly. Every method shares that error.", "Some of these results are doubtful; see the notes after them."], "products_less_reactants": {"enthalpy_at_298_K_kJ_per_mol": {"ωB97M-V": 260.2, "PBE0-D3(BJ)": 285.6, "r²SCAN-D4": 297.1, "ωB97M(2)": 285.4, "CCSD(T)": 296.8}, "agreement": "The 5 values agree on its sign. They span 37 kJ/mol, or 14% of ωB97M-V's.", "its_parts_kJ_per_mol": {"ωB97M-V electronic energy": 290.1, "spin–orbit shift": -30.8, "PBE0-D3(BJ) zero-point energy": -1.3, "heating to 298 K": 2.3}, "PBE0-D3(BJ)_entropy_at_298_K_J_per_mol_K": 93, "ωB97M-V_Gibbs_energy_at_1_bar_kJ_per_mol": {"298 K": 232, "500 K": 214, "700 K": 195}, "D3(BJ)_dispersion's_part_of_PBE0's_value_kJ_per_mol": 5.1}, "the_broken_bond_in_PBE0-D3(BJ)": {"ligand": "I", "distances_Å": {"Rh–I": 2.549}, "bond_order": 0.87, "relaxed_force_constant_N_per_m": 155, "ligand's_intrinsic_charge_e": -0.44, "ligand's_Bader_charge_e": -0.39, "electronic_energy_to_part_the_unrelaxed_fragments_kJ_per_mol": 315, "their_relaxation_afterwards_kJ_per_mol": {"the rest": 0, "the ligand": 0}}, "ceilings_on_the_rate": {"method": "A rough ceiling, as no path was searched: the equilibrium constant, times the rate at which the two products would rejoin if every collision of hard spheres 5 Å across did so, and at most kT/h. A barrier to rejoining, a change of spin or the need to line up makes the real rate lower, perhaps by powers of ten. It's the forward rate alone, in the high-pressure limit, so a small molecule at a reactor's pressure can be far slower, and a surface far faster. The rates aren't checked against measurements, and an error of 10 kJ/mol changes one 8-fold at 300 °C. The methods share their entropies, whose error can be tenfold too, and isn't in the spread.", "200 °C": {"log10_of_the_rate_per_s": {"ωB97M-V": -14.1, "PBE0-D3(BJ)": -17.0, "r²SCAN-D4": -18.2, "ωB97M(2)": -16.9, "CCSD(T)": -18.2}, "spread_across_methods_in_powers_of_ten": 4.1, "in_ωB97M-V": {"set_by": "the products' parting", "ΔH_kJ_per_mol": 261, "log10_of_the_prefactor_of_exp(−ΔH/RT)_per_s": 14.6}}, "300 °C": {"log10_of_the_rate_per_s": {"ωB97M-V": -9.2, "PBE0-D3(BJ)": -11.5, "r²SCAN-D4": -12.5, "ωB97M(2)": -11.5, "CCSD(T)": -12.5}, "spread_across_methods_in_powers_of_ten": 3.4, "in_ωB97M-V": {"set_by": "the products' parting", "ΔH_kJ_per_mol": 261, "log10_of_the_prefactor_of_exp(−ΔH/RT)_per_s": 14.6}}, "400 °C": {"log10_of_the_rate_per_s": {"ωB97M-V": -5.7, "PBE0-D3(BJ)": -7.6, "r²SCAN-D4": -8.5, "ωB97M(2)": -7.6, "CCSD(T)": -8.5}, "spread_across_methods_in_powers_of_ten": 2.9, "in_ωB97M-V": {"set_by": "the products' parting", "ΔH_kJ_per_mol": 261, "log10_of_the_prefactor_of_exp(−ΔH/RT)_per_s": 14.6}}}, "species": [{"species": "RhI", "name": "rhodium monoiodide", "formula": "IRh", "spin": "triplet", "⟨S²⟩_in_ωB97M-V": 2.003, "spins_tried": ["singlet", "triplet", "quintet"], "electronic_energies_of_other_low_spins_over_this_one_kJ_per_mol": {"broken-symmetry singlet (a mixture of spins, with ⟨S²⟩ = 0.92 in ωB97M-V)": {"ωB97M-V": 29.0, "PBE0-D3(BJ)": 31.9, "r²SCAN-D4": 38.7, "ωB97M(2)": 30.9}}, "starts_relaxed": {"by the learned potential": 26, "by DFT, until clearly higher": 3}, "in_PBE0-D3(BJ)": {"bonds_to_the_centre": [{"ligand": "I", "count": 1, "distances_Å": {"Rh–I": 2.549}, "bond_order": 0.87, "relaxed_force_constant_N_per_m": 155, "ligand's_intrinsic_charge_e": -0.44}], "centre's_charge_e": {"intrinsic": 0.44, "Bader": 0.39}, "centre's_intrinsic_spin_population": 1.96, "dipole_moment_D": 4.78, "highest_filled_level_eV": -6.39, "orbital_gap_eV": 2.98, "zero_point_energy_kJ_per_mol": 1.3, "entropy_at_298_K_J_per_mol_K": 269, "strongest_harmonic_infrared_bands_[cm⁻¹,km/mol]": [[215, 7]], "atoms_Å": "Rh 0.000 0.000 0.000; I -1.519 -1.978 -0.529"}}, {"species": "Rh", "name": "rhodium atom", "formula": "Rh", "spin": "doublet", "⟨S²⟩_in_ωB97M-V": 0.851, "spins_tried": ["doublet", "quartet"], "electronic_energies_of_other_low_spins_over_this_one_kJ_per_mol": {"quartet": {"ωB97M-V": 2.3, "PBE0-D3(BJ)": -29.0, "r²SCAN-D4": -37.9, "ωB97M(2)": -24.1}}, "in_PBE0-D3(BJ)": {"centre's_intrinsic_spin_population": 1.0, "dipole_moment_D": 0.0, "highest_filled_level_eV": -5.28, "orbital_gap_eV": 3.01, "zero_point_energy_kJ_per_mol": 0.0, "entropy_at_298_K_J_per_mol_K": 182, "atoms_Å": "Rh 0.000 0.000 0.000"}}, {"species": "I", "name": "iodine atom", "formula": "I", "smiles": "[I]", "spin": "doublet", "⟨S²⟩_in_ωB97M-V": 0.753}], "notes_on_the_results": {"doubts": ["ωB97M-V's reaction energy is 37 kJ/mol below CCSD(T)'s 327 (both electronic), so the main value is unsure.", "In ωB97M-V, Rh is a mixture of spins (⟨S²⟩ is 0.85, against 0.75 for a pure doublet), and its energy isn't corrected for that.", "The methods disagree on the spin of Rh: the quartet is lower in PBE0-D3(BJ) and r²SCAN-D4 and ωB97M(2). Every value is for the doublet.", "The DFT code warned of RhI in r²SCAN-D4 (unstable start), so that method's value is less sure.", "The DFT code warned of Rh in CCSD(T) (excited root, other roots), so that method's value is less sure."]}, "run_times": ["search over shapes, conformers and spins, with the learned potential OrbMol-v2 (2 atoms): 13 s on 4 vCPUs (AMD EPYC).", "PBE0-D3(BJ) relaxations and vibrations, in the DFT code, 3 runs (1 to 2 atoms): 6 to 446 s each on 4 vCPUs (AMD EPYC).", "single points in four functionals, with PBE0's charges and bond orders, in the DFT code, 5 runs (1 to 2 atoms): 7 to 284 s each on 4 vCPUs (AMD EPYC).", "PBE0 single points without and with spin–orbit coupling, in the DFT code, 3 runs (1 to 2 atoms): 4 to 29 s each on 4 vCPUs (AMD EPYC).", "CCSD(T) in a triple-zeta basis, and MP2 in a quadruple-zeta one, in the DFT code (2 atoms): 83 s on 8 vCPUs (AMD EPYC).", "CCSD(T) in a triple-zeta basis, and MP2 in a quadruple-zeta one, in the DFT code, 2 runs (1 atoms): 5 to 27 s each on 4 vCPUs (AMD EPYC).", "PBE0-D3(BJ) single points of the two unrelaxed fragments, in the DFT code (1 atoms): 9 s on 4 vCPUs (AMD EPYC)."]}